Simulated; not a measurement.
{"step": "H2* → 2 H*", "covered_by": "CH3*, 12 in the cell, or 8.6 a nm²", "face": "Al₃Ti(110)", "about": "Part of a network of reactions for the thermal atomic layer deposition of Al3Ti on itself. The slab was cut from the crystal at rev-vdW-DF2's lattice (a = 3.833, c = 8.610 Å), and is 8.1 Å thick, with its lowest 57% of atoms held and Al outermost. In rev-vdW-DF2 it had the lowest surface energy of 23 endings of 9 low-index faces that aren't polar, each in its smallest cell, at chemical potentials midway between those of the film's equilibria with its two neighbouring solids. In rev-vdW-DF2's tests of this slab with Cl, CO and an adatom, a finer k-mesh than the energies' moved an energy of adsorption by up to 0.03 eV (1.9%), a wider cell (where the site was the same) by 0.007 eV (0.5%), and more held layers by 0.07 eV (4.5%), where the percentages are of those energies' mean size.", "method": "Plane-wave PAW DFT in our DFT code. rev-vdW-DF2 made the structures and vibrations, from starts that learned potentials proposed, and r²SCAN+rVV10, optB88-vdW and RPBE are single points on those structures. optB88-vdW is close kin to rev-vdW-DF2, so their agreement shows little. RPBE has no dispersion, so it binds large fragments too weakly, to the slab and to each other. A star marks what is adsorbed. Energies are electronic, with no zero-point energy unless they say so. PET-MAD ran with D3 dispersion. The slab is Al66Ti18, with its lowest 48 atoms held, in a cell of 1.40 nm² by 25 Å, with a dipole correction. Its k-mesh is 2×2 shifted for structures and 3×3 shifted for energies, which are extrapolated from a Gaussian smearing of 0.2 eV. Each energy had a search for lower electronic states. rev-vdW-DF2's also tested for a magnet, and the other methods have spin only where it found one. In a bond or a structure the slab's atoms are marked (s) and the layer's (l), and z is from the slab's highest atom under the layer alone. Atoms count as bonded within 1.22 times the sum of their covalent radii plus 0.1 Å, and hollows of different stacking aren't told apart. Wavenumbers are with the slab held still, so by the reduced mass the stretch of a bond to one of its atoms is too low, by up to about half where that atom is much the lighter. The layer is held still too, so the stretch of a heavy atom's bond to one of its light atoms can be several times too low. The layer's copies are spectators, and whatever the equation names is added to them. Every structure has that same count, which stay whole on the slab but are arranged anew, and its energy is taken against the layer alone, as its own search arranged it, which needn't be the lowest way. What is added can squeeze the spectators into the rest of a small cell, which can cost more than on a wide face at this coverage. Only a metal atom that is added, bare or in a complex, may bond to spectators, and not if one of its ligands is their like. Any other bond to one counts as another species, and so as another step. Whether such a layer would form, or last at a process's temperature, isn't tested here. Each reactant and product is at its lowest found, in a cell of its own with the whole layer. But H2* was sought by landing the free molecule, so a lower form may lie behind a barrier. A path may pass through such a form, and the values still count from the given one.", "the_layer_alone_in_rev-vdW-DF2": {"copies_by_their_bonds": {"C to 1 Al": 12}}, "search": "The learned potential PET-MAD began 18 scans and 40 guesses with the bonds half made, tried tops in 128 further arrangements of the spectators, and refined the lowest. DFT tried 3 of its lowest paths, and a lower one may exist. Moves between sites, of the spectators too, are taken to be faster than the step.", "known_errors": ["Against 15 barriers of small molecules on Ru, Rh, Ir and NiAl, derived from measurements (three are those of functionals that match molecular beams, one of them RPBE), the mean absolute error was 0.41 eV (46% of the mean size) in rev-vdW-DF2, 0.50 (55%) in r²SCAN+rVV10, 0.35 (39%) in optB88-vdW and 0.16 (18%) in RPBE. On average rev-vdW-DF2 put the 7 from the gas 0.56 eV (77%) too low, the 5 splittings on the surface 0.29 eV (31%) too low and the 3 recombinations 0.28 eV (22%) too high. In rev-vdW-DF2, 29 differences between them of over 0.2 eV (0.87 on average) were 58% off, and 86% had the right sign. So rev-vdW-DF2 missed our pass mark (0.2 eV and 25%, with differences under 50% off and 85% right in sign). RPBE met it. Trends between faces are barely tested. No measured case had a halogen, a precursor or a large ligand, or was on Mo or a silicide.", "That check is of clean faces. Among spectators only two values were checked, water's binding among O on Ru and CO's barrier to burning among O on Rh (with 0.44 of a layer, against the measured 0.5), and the mean absolute error was 0.18 eV (20% of the mean size) in rev-vdW-DF2, 0.33 (37%) in r²SCAN+rVV10, 0.18 (21%) in optB88-vdW and 0.27 (30%) in RPBE. These are too few for a pass.", "A lower arrangement may exist. A fragment that is no step's reactant has seldom had such a start.", "Of 161 random states and tops on covered faces, a search twice as long from another seed found one lower by over 0.1 eV for 29 (18%), by 1.12 eV at most, and only a higher one for 25. It found one for 1 of the 2 that had none.", "In 14 random cases with no spin in the narrower cells, VASP's r²SCAN+rVV10 gave the saddles' heights over their two ends within 0.008 eV of this program's on average (1.0% of their mean size), and 0.04 eV at worst."], "outcome": "The top is a saddle that was converged on DFT's forces, with a negative curvature along its mode. DFT relaxations from its two sides gave the structures before and after it. Those could stop at 0.05 eV/Å, so either may be a shelf and no true minimum. The saddle's mode hardly changes the reacting H–H distance, so it's mainly another motion, such as a turn, a slide or an approach to the slab.", "top_above_the_reactants_eV": {"covered": {"r²SCAN+rVV10": 0.49, "optB88-vdW": 0.53, "RPBE": 0.73}, "clean": {"rev-vdW-DF2": 0.45, "r²SCAN+rVV10": 0.46, "optB88-vdW": 0.47, "RPBE": 0.55}}, "top_above_the_free_molecule_eV": {"covered": {"r²SCAN+rVV10": 0.44, "optB88-vdW": 0.45, "RPBE": 0.74, "signs": "agree"}, "clean": {"rev-vdW-DF2": 0.4, "r²SCAN+rVV10": 0.41, "optB88-vdW": 0.41}}, "top_above_the_products_eV": {"covered": {"r²SCAN+rVV10": 1.18, "optB88-vdW": 0.97, "RPBE": 0.94}, "clean": {"rev-vdW-DF2": 0.7, "r²SCAN+rVV10": 0.78, "optB88-vdW": 0.68, "RPBE": 0.54}}, "reaction_energy_eV": {"covered": {"rev-vdW-DF2": -0.51, "r²SCAN+rVV10": -0.69, "optB88-vdW": -0.44, "RPBE": -0.21, "range": "0.48 eV, 104% of their mean size (0.25 eV without RPBE)", "signs": "agree"}, "clean": {"rev-vdW-DF2": -0.25, "r²SCAN+rVV10": -0.32, "optB88-vdW": -0.21, "RPBE": 0.02}}, "rise_of_the_top_from_the_clean_face_eV": {"r²SCAN+rVV10": 0.03, "optB88-vdW": 0.04, "RPBE": 0.18, "signs": "too near zero to tell"}, "rates": {"about": "By transition-state theory, at kT/h over the highest in free energy of the top and the two sides, with no tunnelling, diffusion or count of equivalent paths. Where two fragments meet, a constant is per site, and is to be multiplied by both coverages. The adsorbate's atoms vibrate harmonically on a rigid slab, with imaginary modes and those under 50 cm⁻¹ raised to that, which understates the entropy of what is loosely bound. They leave out the layer's own vibrations and the entropy of its arrangements.", "°C": [200, 300, 400], "forward": {"rev-vdW-DF2_zero_point_change_to_the_top_eV": 0.05, "rev-vdW-DF2_prefactor_over_the_top_at_300_°C_per_s": "8.7e+10", "log10_rate_constant_per_s": {"rev-vdW-DF2": [4.6, 5.6, 6.3], "r²SCAN+rVV10": [5.3, 6.2, 6.9], "optB88-vdW": [4.9, 5.9, 6.5], "RPBE": [2.8, 4.1, 5.1], "range": [2.5, 2.1, 1.8], "range_without_RPBE": [0.7, 0.6, 0.6]}}, "backward": {"rev-vdW-DF2_zero_point_change_to_the_top_eV": 0.02, "rev-vdW-DF2_prefactor_over_the_top_at_300_°C_per_s": "2.7e+13", "log10_rate_constant_per_s": {"rev-vdW-DF2": [1.8, 3.9, 5.4], "r²SCAN+rVV10": [0.6, 2.9, 4.6], "optB88-vdW": [2.8, 4.8, 6.1], "RPBE": [3.2, 5.1, 6.4], "range": [2.6, 2.2, 1.8], "range_without_RPBE": [2.2, 1.9, 1.5]}}, "from_the_gas": {"about": "Of an ideal gas that is trapped at every collision, and then either leaves or takes this step, on 15 sites a nm². It assumes a free way to where the path begins, which may be a ready hole in the layer, so the real chance may be orders of magnitude lower.", "collisions_per_site_and_s_at_10_Pa": [57000.0, 52000.0, 48000.0], "log10_chance_per_collision_if_the_way_in_is_free": {"rev-vdW-DF2": [-7.3, -6.3, -5.5], "r²SCAN+rVV10": [-6.8, -5.8, -5.1], "optB88-vdW": [-6.9, -5.9, -5.1], "RPBE": [-10.0, -8.4, -7.3], "range": [3.2, 2.6, 2.2], "range_without_RPBE": [0.5, 0.5, 0.4]}}}, "in_rev-vdW-DF2": {"apart": {"H2*": "it lies clear of the slab", "H*": "H to 2 Al and 1 Ti"}, "along_the_path": {"before": {"eV_against_the_top_on_the_structures_mesh": -0.45, "parting_H1–H2_Å": 0.75, "bonded": "it lies clear of the slab"}, "top": {"eV_against_the_top_on_the_structures_mesh": 0.0, "parting_H1–H2_Å": 0.77, "bonded": "no bond to the slab"}, "after": {"eV_against_the_top_on_the_structures_mesh": -1.2, "parting_H1–H2_Å": 1.96, "bonded": "H to 2 Al and 1 Ti (×2)"}}, "at_the_top": {"bonds_to_the_slab_Å": "none, and the nearest contact is 2.54 Å", "own_bonds_Å": {"H1–H2": 0.77}, "bader_charge_e": "not given, as its basins were doubtful", "work_function_eV": {"the_layer_alone": 4.51, "with_it": 4.67}, "wavenumbers_cm-1": "297i 292 400 442 576 3968", "to_the_nearest_spectators_Å": ["H2–H(l) 1.84", "H2–H(l) 1.98", "H2–H(l) 2.30"], "structure_Å": "H1 0.00 0.00 0.91; H2 -0.45 0.17 1.51; H(l) -1.88 1.02 2.29; H(l) -1.40 -1.38 2.30; H(l) 0.68 -1.57 2.50"}}, "notes": ["On the clean face, the reactants are still whole on both sides of the saddle, so it only changes how they're bound. "], "doubts": ["Some of these results are doubtful; see the notes after them."], "notes_on_the_results": {"doubts": ["H*, with the layer, moves an atom of the slab by about 1.76 Å, so it doesn't simply lie on the face as that was cut.", "The layer itself may not last. In rev-vdW-DF2 a structure of it in which one of the slab's atoms left its site lay 0.73 eV lower, and was set aside."]}, "run_times": ["a search for a fragment's layers with the learned potential PET-MAD (172 atoms): 10,396 s on 16 vCPUs (AMD EPYC).", "anneals by molecular dynamics, and relaxations with a learned potential, and not DFT (132 atoms): 80 s on one shared H100.", "relaxations with a learned potential, and not DFT (132 atoms): 3 s on one shared H100.", "rev-vdW-DF2 relaxation of a slab in our DFT code, 5 runs (132 atoms): 74 to 283 s each on 16 vCPUs (AMD EPYC).", "rev-vdW-DF2 single point on a slab in our DFT code, with a search for lower electronic states, 5 runs (132 to 134 atoms): 18 to 422 s each on 16 vCPUs (AMD EPYC, Intel Xeon).", "a search for a fragment's poses with the learned potential PET-MAD (86 atoms): 191 s on 16 vCPUs (Intel Xeon).", "a search for a step's saddles with the learned potential PET-MAD, 2 runs (86 to 134 atoms): 923 to 3,490 s each on 16 vCPUs (AMD EPYC).", "a search for a fragment's poses among spectators with the learned potential PET-MAD (134 atoms): 494 s on 16 vCPUs (Intel Xeon).", "rev-vdW-DF2 search for a saddle and its ends in our DFT code, with the learned potential PET-MAD choosing the steps (134 atoms): 2,448 s on 16 vCPUs (Intel Xeon).", "r²SCAN+rVV10 single point on a slab in our DFT code, with a search for lower electronic states, 3 runs (132 to 134 atoms): 131 to 308 s each on 16 vCPUs (AMD EPYC, Intel Xeon).", "optB88-vdW single point on a slab in our DFT code, with a search for lower electronic states, 3 runs (132 to 134 atoms): 38 to 64 s each on 16 vCPUs (AMD EPYC, Intel Xeon).", "RPBE single point on a slab in our DFT code, with a search for lower electronic states, 3 runs (132 to 134 atoms): 49 to 75 s each on 16 vCPUs (AMD EPYC, Intel Xeon).", "rev-vdW-DF2 force constants of an adsorbate by finite differences in our DFT code (134 atoms): 313 s on 16 vCPUs (Intel Xeon)."]}